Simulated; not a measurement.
{"formula": "Ca2P2O7", "space_group": "P2_1/c", "property": "dielectric response", "method": {"name": "r²SCAN perturbation theory, at 0 K", "program": "dft", "known_error": "In our tests against measurements, in r²SCAN, electronic permittivities of main-group and closed-shell compounds were typically 4% too high (65 crystals), and static ones under 20 were 4% off (85, mostly measured at room temperature)."}, "notes": ["The indices and the reflectance, at normal incidence, hold well below the gap and above the vibrations, and the polarisability is by Clausius and Mossotti's relation. A single permittivity is a mean over directions, and the single index and the reflectance follow from the mean electronic permittivity. The principal indices are listed lowest first, and the birefringence is their spread.", "Tensors have x along a and y in the plane of a and b, and a Born tensor is that of the atom at its site's listed position, with a row for each direction of the field. An element's sites are numbered in the structure's order.", "The listed frequencies are harmonic, at Γ and transverse, with each degenerate set given once. Stability away from Γ wasn't calculated.", "The remaining notes are on the crystal's structure and ground state.", "A real form can lie above another if it is made at high pressure or temperature. DFT can also misrank two forms, as r²SCAN puts rutile above anatase, and hcp Co above bcc.", "The gap in r²SCAN is typically 20 to 30% too narrow, by our tests."], "caution": "The crystal's structure or ground state is in some doubt; see the notes after the results.", "values": {"static_permittivity": 8.32, "electronic_permittivity": 2.62, "ionic_permittivity": 5.7, "refractive_index": 1.62, "principal_refractive_indices": [1.61, 1.624, 1.625], "birefringence": 0.015, "reflectance_below_the_gap": 0.056, "electronic_polarisability_Å3_per_formula_unit": 12.0, "static_permittivity_tensor": [[9.0, 0, -1.25], [0, 8.38, 0], [-1.25, 0, 7.59]], "electronic_permittivity_tensor": [[2.6, 0, -0.02], [0, 2.64, 0], [-0.02, 0, 2.63]], "born_charges_e": [{"site": "Ca1", "mean": 2.53, "tensor": [[2.77, -0.09, 0.01], [-0.17, 2.32, 0.01], [0.08, -0.04, 2.5]]}, {"site": "Ca2", "mean": 2.4, "tensor": [[2.26, 0.02, 0.07], [-0.07, 2.53, 0.09], [-0.05, 0.05, 2.41]]}, {"site": "P1", "mean": 3.34, "tensor": [[3.18, -0.12, -0.17], [-0.05, 3.42, -0.06], [-0.05, 0.52, 3.42]]}, {"site": "P2", "mean": 3.39, "tensor": [[3.11, 0.08, -0.03], [0.15, 3.64, -0.47], [-0.04, 0.05, 3.41]]}, {"site": "O1", "mean": -1.62, "tensor": [[-2.06, -0.33, 0.03], [-0.36, -1.41, 0.09], [-0.03, -0.03, -1.39]]}, {"site": "O2", "mean": -1.64, "tensor": [[-1.43, 0.13, 0.23], [0.14, -1.11, 0.15], [0.24, 0.11, -2.4]]}, {"site": "O3", "mean": -1.66, "tensor": [[-1.82, 0.45, 0.25], [0.38, -1.67, -0.14], [0.32, -0.25, -1.5]]}, {"site": "O4", "mean": -1.64, "tensor": [[-1.99, -0.03, -0.32], [-0.1, -1.44, -0.01], [-0.39, 0.11, -1.5]]}, {"site": "O5", "mean": -1.69, "tensor": [[-1.35, 0.2, 0.09], [0.25, -2.48, 0.3], [0.08, 0.32, -1.22]]}, {"site": "O6", "mean": -1.72, "tensor": [[-0.86, -0.15, 0.2], [-0.13, -2.27, 1.06], [0.18, 1.09, -2.04]]}, {"site": "O7", "mean": -1.68, "tensor": [[-1.82, -0.28, -0.34], [-0.29, -1.54, -0.24], [-0.33, -0.11, -1.69]]}], "infrared_active_frequencies_cm-1": [72, 94, 99, 109, 114, 121, 135, 143, 156, 156, 163, 166, 170, 181, 189, 202, 206, 209, 216, 223, 231, 241, 262, 267, 268, 288, 295, 319, 328, 333, 344, 352, 367, 425, 431, 482, 492, 519, 530, 540, 545, 548, 564, 568, 568, 606, 614, 747, 749, 971, 973, 1009, 1016, 1035, 1041, 1053, 1062, 1096, 1105, 1145, 1149, 1192, 1202], "permittivity_that_each_adds": [0.1, 0.3, 0.14, 0.06, 0.31, 0.72, 0.03, 0.45, 0.02, 0.01, 0.11, 0.0, 0.04, 0.07, 0.14, 0.52, 0.03, 0.01, 0.06, 0.29, 0.02, 0.0, 0.48, 0.17, 0.09, 0.45, 0.19, 0.02, 0.01, 0.0, 0.02, 0.0, 0.0, 0.02, 0.01, 0.03, 0.05, 0.08, 0.01, 0.01, 0.03, 0.02, 0.03, 0.03, 0.06, 0.0, 0.0, 0.02, 0.01, 0.05, 0.07, 0.03, 0.02, 0.04, 0.0, 0.03, 0.0, 0.01, 0.09, 0.06, 0.06, 0.0, 0.0], "other_optical_frequencies_cm-1": [63, 76, 83, 83, 90, 104, 109, 123, 133, 137, 144, 153, 157, 165, 171, 180, 187, 189, 197, 209, 217, 223, 233, 246, 252, 254, 261, 267, 281, 310, 328, 329, 334, 349, 351, 369, 441, 447, 490, 493, 522, 525, 527, 528, 549, 566, 582, 602, 607, 615, 767, 768, 963, 983, 1002, 1004, 1048, 1056, 1065, 1070, 1099, 1101, 1142, 1156, 1161, 1198], "highest_polar_longitudinal_frequency_cm-1": 1218}, "measured": ["Measured: refractive index 1.605 (α, single crystal, at 589 nm, greatest principal value).", "Measured: static permittivity 7.8 (α, ceramic, microwave frequency)."], "structure": {"cell": {"a": 5.332, "b": 8.487, "c": 13.751, "beta": 112.95}, "sites": [["Ca", "4e", 0.0204, 0.1859, 0.2643], ["Ca", "4e", 0.3514, 0.1123, 0.5904], ["P", "4e", 0.2996, 0.7353, 0.027], ["P", "4e", 0.4062, 0.5119, 0.6807], ["O", "4e", 0.0746, 0.6579, 0.0522], ["O", "4e", 0.2471, 0.7411, 0.911], ["O", "4e", 0.2503, 0.5994, 0.7358], ["O", "4e", 0.2874, 0.0313, 0.7571], ["O", "4e", 0.3104, 0.1567, 0.163], ["O", "4e", 0.3336, 0.5855, 0.5653], ["O", "4e", 0.432, 0.1456, 0.4153]], "relaxed_in": "r²SCAN", "starting_structure": "a calculated one from the Materials Project"}, "ground_state": {"method": "r²SCAN", "program": "dft", "energy_above_hull_meV_per_atom": 6, "magnetic_order": "none"}, "notes_on_the_results": {"notes": ["Of the 5.70 that the ions add to the mean permittivity, 0.72 comes from the vibration at 121 cm⁻¹ (kinetic energy 67% O, 23% Ca and 11% P), 0.52 from that at 202 cm⁻¹ (69% Ca and 22% O) and 0.48 from that at 262 cm⁻¹ (64% Ca and 30% O). The lowest vibration that adds 0.1 or more is at 72 cm⁻¹ (56% O, 22% P and 22% Ca), and adds 0.10. The polar vibrations' mean frequency, weighted by what each adds and taken over inverse squares, is 159 cm⁻¹.", "The lowest optical vibration's kinetic energy is 59% O, 21% P and 20% Ca, and the highest one's 58% O and 42% P.", "The structure's symmetry forbids piezoelectricity.", "The remaining notes are on the crystal's structure and ground state.", "The crystal lies 6 meV per atom above another structure of this formula, in space group P4_1."]}, "run_times": {"this_property": ["r²SCAN DFPT Γ-point phonons, permittivity and Born charges with their ground state (44 atoms, 24 k-points, further k-points of its own for the field's response): 2.7 min on 16 vCPUs (AMD EPYC)."]}}